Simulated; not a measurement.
{"formula": "Sr4MnFe3O12", "space_group": "Im-3m", "property": "magnetic ground state among collinear orders", "method": {"name": "r²SCAN+U (U = 1.7 eV on Mn and 2.5 eV on Fe)", "program": "dft", "known_error": "On oxides and halides with a U in our tests, it told rightly whether a magnet has a net moment or is an antiferromagnet in 158 of 184, missed measured ordered moments by 0.3 μB on average, and gave an order to 10 of 11 that really have none. Its competing phases and elements may have used any of our builds. Put on one zero, their energies agreed within 0.13 meV per atom in nine of ten, but about one magnetic run in fifty ended in another state."}, "notes": ["The moments are spins alone, and a site's is that within a sphere whose radius is about 0.4 of its atom's shortest bond.", "A label such as O1 counts that element's sites, in the structure's order.", "The polarisation is averaged over about 0.1 eV.", "Moments that are too large can reverse the polarisation's sign, as they do in iron."], "caution": "Some of these results are doubtful; see the notes after them.", "values": {"magnetic_order": "ferromagnetic", "kind_of_order_is_decided_in_this_method": true, "net_moment_μB_per_formula_unit": 15.05, "magnetisation_T": 0.77, "site_moments_μB": {"Mn": 2.89, "Fe": 3.48, "O1": 0.04}, "spin_polarisation_at_fermi_level_percent": 35, "list_of_orders": [{"order": "parallel spins", "energy_meV_per_magnetic_atom": 0}, {"order": "spins opposed in 1/6 of the Fe–Mn pairs at 3.84 Å, 1/6 of the Fe–Fe pairs at 3.84 Å and 1/3 of the Fe–Mn pairs at 5.44 Å", "energy_meV_per_magnetic_atom": 41}, {"order": "spins opposed in 1/3 of the Fe–Mn pairs at 3.84 Å, 1/3 of the Fe–Fe pairs at 3.84 Å and 2/3 of the Fe–Mn pairs at 5.44 Å", "energy_meV_per_magnetic_atom": 68}, {"order": "Fe opposed to Mn (spins opposed in all of the Fe–Mn pairs at 3.84 Å, none of the Fe–Fe pairs at 3.84 Å and all of the Fe–Mn pairs at 5.44 Å) (2.3 μB on Mn)", "energy_meV_per_magnetic_atom": 70}, {"order": "spins opposed in all of the Fe–Mn pairs at 3.84 Å, all of the Fe–Fe pairs at 3.84 Å and none of the Fe–Mn pairs at 5.44 Å (2.3 μB on Mn)", "energy_meV_per_magnetic_atom": 271}]}, "structure": {"cell": {"a": 7.687}, "sites": [["Sr", "8c", 0.25, 0.25, 0.25], ["Mn", "2a", 0, 0, 0], ["Fe", "6b", 0, 0.5, 0.5], ["O", "12d", 0.25, 0, 0.5], ["O", "12e", 0.2494, 0, 0]], "relaxed_in": "r²SCAN+U (U = 1.7 eV on Mn and 2.5 eV on Fe)", "starting_structure": "a calculated one from the Alexandria database"}, "ground_state": {"method": "r²SCAN+U", "program": "dft", "energy_above_hull_meV_per_atom": 13}, "notes_on_the_results": {"notes": ["By their coarse meshes of k-points, the list's energies can be several meV off.", "The pairs that O bridges at over 140° are Fe–O–Fe at 3.84 Å (180°); and Fe–O–Mn at 3.84 Å (180°).", "This is the lowest state found from 11 collinear starts. The list's distances and energies, per Mn or Fe atom, are from rougher runs with fewer k-points, on the structure relaxed from parallel spins. With the two compared states relaxed and with the full k-points, the best other state of short period, with Fe opposed to Mn, lies 56 meV per Mn or Fe atom higher. An order that turns over less often, as with two layers up and two down, or unevenly, as with one spin in four, lies closer to parallel spins, at +38 meV per Mn or Fe atom with the full k-points, but isn't counted as the best other state. The list leaves out further states, from +81 up.", "The electrons with a U may settle in several states, and this is the lowest that a search found in this cell.", "The minority spin has a gap of 1.23 eV, with the Fermi level within 0.05 eV of its lower edge.", "The crystal comes out as a metal with its U, which suits insulators: a U favours moments, and an order of charges or orbitals that would open a gap can be missed."]}}